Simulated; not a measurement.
{"formula": "CoFeAlO4", "space_group": "P4_122", "property": "lattice thermal conductivity", "of": {"temperature_K": 600}, "method": {"name": "the phonons' Boltzmann equation with three-phonon, four-phonon and isotope scattering but none by spins, and wave-like tunnelling between branches, on forces from r²SCAN+U", "program": "The DFT code, phono3py 4.13 and FourPhonon 1.3, with our own scripts for the force constants", "known_error": "In our test of r²SCAN near 300 K on 44 crystals that are bonded in three dimensions, it lay typically 13% above single crystals' measured values and 50% above polycrystals', and one in ten was off by a factor of 2. None of those was a metal or a magnet, or held hydrogen."}, "notes": ["The crystal is taken as perfectly ordered, and any mixing of its elements on one kind of site, as in a solid solution, would usually lower the conductivity, and greatly if their masses differ widely.", "The conductivity is a mean over directions, for the perfect lattice as it is at 0 K, whether or not that survives to this temperature.", "The force constants were fitted to the forces in 50 randomly displaced supercells, with Born charges found by perturbation theory with PBEsol+U, on the crystal as relaxed in that, with a U of 3.32 eV on Co and 3.5 eV on Fe.", "The forces are those of the ferrimagnetic state that was calculated, at 0 K. Heat that the spins carry is left out, and so is their scattering of phonons. That scattering would lower the lattice's part, above all where the spins are disordered. In our test at 300 K, MnF₂, MnO and MnTe, and NiO and Fe₂O₃ with a U, came out at 0.7 to 1.4 times their measured conductivities, but Cr₂O₃ at 3.4 times.", "The strongest bonds set the cubic forces' share, which says little of a loosely held atom.", "The carriers' medians are weighted by the heat that each mode carries, and that of the free path needn't be the product of the other two. These medians follow whichever modes still carry the heat, so more scattering can raise them.", "Branches are counted from the lowest at each wavevector.", "The phonons' mesh has 245 wavevectors, and a listed mode's share of the heat is that of all its equivalent wavevectors together. The modes nearest Γ also stand for the longer waves that the mesh misses, so their shares, and those of the lowest frequencies, depend on the mesh.", "Tunnelling between branches is in the conductivity, and is left out of the shares of the heat and of the medians.", "An element's sites are numbered in the order in which the structure lists them.", "The heat capacity and the diffusivity too are the vibrations' alone.", "Wavevectors q are in the reciprocal axes of the conventional cell.", "The remaining notes are on the crystal's structure and ground state.", "In our tests on oxides, the gap in r²SCAN with a U missed measured ones by 0.5 eV on average, and was about as often too wide as too narrow.", "r²SCAN+U can choose the wrong magnetic order, or give one to a crystal that really has none."], "values": {"conductivity_W_per_m_K": 8.4, "conductivity_by_axis_W_per_m_K": {"a": 8.1, "b": 8.1, "c": 9.0}, "isotopically_pure_conductivity_W_per_m_K": 8.4, "conductivity_in_100_nm_grains_W_per_m_K": 5.2, "conductivity_by_axis_within_one_100_nm_grain_W_per_m_K": {"a": 5.0, "b": 5.0, "c": 5.7}, "frequency_below_which_heat_is_carried_in_100_nm_grains_cm-1": {"50%": 89, "90%": 213}, "percent_of_heat_by_the_lowest_three_branches_in_100_nm_grains": 78, "lattice_thermal_diffusivity_mm2_per_s": 2.2, "isochoric_heat_capacity_MJ_per_m3_K": 3.75, "heat_carriers": {"median_free_path_nm": 63, "median_speed_km_per_s": 4.3, "median_lifetime_ps": 10, "percent_of_heat_capacity_that_carries_half_the_heat": 0.35}, "frequency_below_which_heat_is_carried_cm-1": {"50%": 76, "90%": 134}, "percent_of_heat_by_frequency_cm-1": {"0 to 50": 24, "50 to 75": 25, "75 to 100": 25, "100 to 125": 13, "125 to 150": 5, "150 to 175": 1, "175 to 200": 1, "200 to 225": 1, "225 to 250": 1, "over 250": 4}, "percent_of_heat_by_branch": {"1": 25, "2": 35, "3": 27, "4": 3, "5": 2, "6": 0, "7 to 84": 8}, "modes_that_carry_the_most_heat": [{"branch": 2, "at": "q = (1/7, 0, 0)", "equivalent_wavevectors": 4, "frequency_cm-1": 40, "speed_km_per_s": 4.8, "lifetime_ps": 53, "percent_of_heat": 7.3}, {"branch": 3, "at": "q = (1/7, 0, 0)", "equivalent_wavevectors": 4, "frequency_cm-1": 67, "speed_km_per_s": 7.9, "lifetime_ps": 19, "percent_of_heat": 7.1}, {"branch": 3, "at": "q = (1/7, 0, 1/5)", "equivalent_wavevectors": 8, "frequency_cm-1": 95, "speed_km_per_s": 7.9, "lifetime_ps": 10, "percent_of_heat": 6.5}, {"branch": 2, "at": "q = (1/7, 0, 1/5)", "equivalent_wavevectors": 8, "frequency_cm-1": 47, "speed_km_per_s": 4.1, "lifetime_ps": 23, "percent_of_heat": 3.9}, {"branch": 2, "at": "q = (1/7, 1/7, 1/5)", "equivalent_wavevectors": 8, "frequency_cm-1": 67, "speed_km_per_s": 4.6, "lifetime_ps": 19, "percent_of_heat": 3.5}, {"branch": 1, "at": "q = (0, 0, 1/5)", "equivalent_wavevectors": 2, "frequency_cm-1": 39, "speed_km_per_s": 4.7, "lifetime_ps": 51, "percent_of_heat": 3.3}, {"branch": 2, "at": "q = (0, 0, 1/5)", "equivalent_wavevectors": 2, "frequency_cm-1": 39, "speed_km_per_s": 4.7, "lifetime_ps": 48, "percent_of_heat": 3.2}, {"branch": 3, "at": "q = (1/7, 1/7, 1/5)", "equivalent_wavevectors": 8, "frequency_cm-1": 111, "speed_km_per_s": 6.9, "lifetime_ps": 6.9, "percent_of_heat": 3.0}], "heat_capacity_weighted_anharmonic_linewidth_percent_of_frequency": 3.0, "cubic_forces_at_classical_thermal_displacements_percent_of_harmonic": 20, "four_phonon_percent_of_heat_carrying_phonons_scattering": 6, "tunnelling_percent_of_conductivity": 11}, "structure": {"cell": {"a": 5.865, "c": 8.25}, "sites": [["Co", "4c", 0.2509, 0.2509, 0.375], ["Fe", "4a", 0, 0.2573, 0], ["Al", "4b", 0.5, 0.2576, 0], ["O", "8d", 0.032, 0.2622, 0.7546], ["O", "8d", 0.2622, 0.4801, 0.9812]], "relaxed_in": "r²SCAN+U (U = 2.3 eV on Co and 2.5 eV on Fe)", "starting_structure": "a calculated one from the Open Quantum Materials Database"}, "ground_state": {"method": "r²SCAN+U", "program": "dft", "energy_above_hull_meV_per_atom": 11, "magnetic_order": "ferrimagnetic"}, "notes_on_the_results": {"notes": ["The conductivity would be 5% higher without four-phonon scattering, and unchanged in the relaxation-time approximation.", "Our own correction for the longest sound waves, which phono3py's mesh samples poorly, gives 18% of the conductivity.", "The grains' walls are taken to scatter every phonon. The conductivity in grains includes 0.91 W/(m K) of tunnelling, which was calculated again with the walls' scattering added to the modes' widths. The values by axis within one grain include tunnelling.", "Tunnelling isn't calculated again for the mean values without four-phonon scattering and with one isotope of each element, but is held at 0.90 W/(m K).", "By the fitted force constants, the lowest optical mode at Γ is 135 cm⁻¹, moving the atoms mostly perpendicular to c, with 51% of its kinetic energy on Fe, 38% on Co and 11% on O; and the lowest mode of the waves that double the cell, at Z, is 92 cm⁻¹, moving the atoms mostly perpendicular to c, with 33% of its kinetic energy on Co, 29% on Fe, 27% on O (14% on O1 and 13% on O2) and 11% on Al. A mode can be low because its atoms are heavy, so these shares needn't show which atom is held most loosely.", "A separate calculation of its harmonic spectrum, by frozen waves, found no imaginary mode at its own wavevectors."]}, "run_times": {"this_property": ["Drawing of randomly displaced supercells: 2 s on 4 vCPUs (Intel Xeon).", "r²SCAN+U single point, 54 runs (spin-polarised): from 34 s (84 atoms, 2×2×2 k-mesh) to 5.0 min (140 atoms, 6 k-points) on 16 vCPUs, summing to 1.7 h.", "PBEsol+U single point, 3 runs (28 atoms, spin-polarised): from 21 s (36 k-points) to 64 s (150 k-points) on 4 vCPUs (AMD EPYC), summing to 1.8 min.", "PBEsol+U search for the lowest filling of the orbitals (28 atoms, 8 k-points, spin-polarised, light settings): 40 s on 4 vCPUs (AMD EPYC).", "PBEsol+U relaxation (28 atoms, 36 k-points, spin-polarised, 5 steps): 19 s on 16 vCPUs (AMD EPYC).", "PBEsol+U single point with band energies, 2 runs (28 atoms, 150 k-points, spin-polarised): 25 s (bands at 14 k-points) and 45 s (bands at 66 k-points) on 16 vCPUs (AMD EPYC).", "PBEsol+U DFPT permittivity and Born charges with their ground state (28 atoms, 64 k-points, further k-points of its own for the field's response, spin-polarised): 43 s on 16 vCPUs (AMD EPYC).", "phono3py and FourPhonon, phonon Boltzmann transport with three-phonon scattering and randomly sampled four-phonon processes, after a fit of force constants to given forces (28 atoms, 245 three-phonon q-points): 5.4 min on 16 vCPUs (AMD EPYC).", "Together these used 29 vCPU-hours."]}}